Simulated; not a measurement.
{"formula": "Rb3VO(CO3)(O2)2", "space_group": "Cm", "property": "Seebeck coefficient against doping and temperature", "of": {"carriers": "holes"}, "method": {"name": "Boltzmann equation at a constant relaxation time, on HSE06's bands with spin–orbit coupling, as our own script fitted them to its levels and r²SCAN's", "program": "The DFT code and BoltzTraP2 26.3.1", "known_error": "In our only tests with gaps over 1 eV in r²SCAN, on three oxides and TiCoSb, whose gaps reach 2.2 eV, it fell short of all 14 measured coefficients, typically by a third."}, "notes": ["BoltzTraP2 interpolated the bands from 55 k-points that symmetry leaves distinct, and misses further points near the edges by about 1 meV.", "Each mass is that of one parabolic band with as many holes and the same conductivity or Seebeck coefficient.", "The values without an axis are for grains of all orientations side by side. In so low a symmetry the axes are the conductivity's principal ones, which are found anew at each doping and temperature.", "While one sign of carrier conducts, the coefficient depends on how the relaxation time changes with energy, and not on its length. The second set of values has scattering in proportion to the density of states, which in doped crystals missed measurements by more, nearly always falling short, and sometimes had the wrong sign.", "The highest power factor is sought among the dopings of 10¹⁷ to 10²¹ per cm³ that give the coefficient the carriers' own sign, and leave the Fermi level within 0.5 eV of the gap.", "Doping only moves the Fermi level in the static crystal's bands, which is crude at 10²¹ per cm³. Phonon drag and polarons are left out, and whether the crystal can be so doped or so heated isn't calculated.", "The remaining notes are on the crystal's structure and ground state.", "In a chromate or an alkali metal's vanadate, the gap in r²SCAN can be too wide, as four were by 15 to 23% in our tests."], "caution": "Some of these results are doubtful; see the notes after them.", "values": {"net_doping_per_cm3": [1e+18, 1e+19, 1e+20, 1e+21], "seebeck_coefficient_microvolt_per_K": {"300 K": [781, 583, 384, 179], "600 K": [790, 592, 392, 186], "900 K": [801, 603, 404, 200]}, "seebeck_coefficient_with_scattering_by_density_of_states_microvolt_per_K": {"300 K": [768, 570, 372, 172], "600 K": [792, 593, 394, 190], "900 K": [809, 611, 412, 210]}, "seebeck_coefficient_by_axis_microvolt_per_K": {"best conducting": {"300 K": [776, 577, 378, 173], "600 K": [787, 589, 390, 184], "900 K": [801, 602, 404, 200]}, "second": {"300 K": [792, 593, 394, 189], "600 K": [795, 597, 398, 191], "900 K": [801, 602, 403, 198]}, "third": {"300 K": [784, 586, 386, 181], "600 K": [791, 592, 393, 187], "900 K": [805, 606, 408, 204]}}, "conductivity_over_relaxation_time_1e18_per_ohm_m_s": {"300 K": [0.00086, 0.0086, 0.085, 0.77], "600 K": [0.00048, 0.0048, 0.047, 0.43], "900 K": [0.00033, 0.0033, 0.033, 0.3]}, "conductivity_over_relaxation_time_by_axis_1e18_per_ohm_m_s": {"best conducting": {"300 K": [0.0015, 0.015, 0.15, 1.3], "600 K": [0.00081, 0.0081, 0.08, 0.72], "900 K": [0.00056, 0.0056, 0.056, 0.51]}, "second": {"300 K": [0.00074, 0.0073, 0.073, 0.68], "600 K": [0.00043, 0.0043, 0.043, 0.4], "900 K": [0.00031, 0.0031, 0.03, 0.28]}, "third": {"300 K": [0.00033, 0.0033, 0.033, 0.3], "600 K": [0.00019, 0.0019, 0.019, 0.17], "900 K": [0.00013, 0.0013, 0.013, 0.12]}}, "fermi_level_below_the_valence_band_top_eV": {"300 K": [-0.2, -0.14, -0.08, -0.02], "600 K": [-0.43, -0.31, -0.19, -0.07], "900 K": [-0.67, -0.49, -0.31, -0.12]}, "conductivity_mass_in_electron_masses": {"300 K": [33, 33, 33, 36], "600 K": [59, 59, 60, 66], "900 K": [85, 85, 85, 94]}, "seebeck_mass_in_electron_masses": {"300 K": [9.3, 9.3, 9.2, 8.0], "600 K": [5.0, 5.0, 4.9, 4.3], "900 K": [3.6, 3.6, 3.6, 3.2]}, "highest_power_factor_over_relaxation_time_1e10_W_per_m_K2_s": {"300 K": 2.5, "600 K": 1.5, "900 K": 1.2}, "doping_at_that_power_factor_per_cm3": {"300 K": 8e+20, "600 K": 8e+20, "900 K": 9e+20}, "seebeck_coefficient_at_that_power_factor_microvolt_per_K": {"300 K": 200, "600 K": 208, "900 K": 207}, "gap_of_these_bands_eV": 4.13}, "structure": {"cell": {"a": 9.122, "b": 9.632, "c": 5.845, "beta": 122.93}, "sites": [["Rb", "2a", 0, 0, 0], ["Rb", "4b", 0.0328, 0.282, 0.5473], ["V", "2a", 0.4025, 0, 0.9114], ["C", "2a", 0.7346, 0, 0.252], ["O", "2a", 0.2982, 0, 0.581], ["O", "2a", 0.6387, 0, 0.3513], ["O", "2a", 0.6465, 0, 0.9827], ["O", "2a", 0.8986, 0, 0.3937], ["O", "4b", 0.2925, 0.1334, -0.0013], ["O", "4b", 0.4251, 0.199, 0.9722]], "relaxed_in": "r²SCAN", "starting_structure": "a calculated one from the Open Quantum Materials Database"}, "ground_state": {"method": "r²SCAN", "program": "dft", "energy_above_hull_meV_per_atom": 51, "magnetic_order": "none"}, "notes_on_the_results": {"notes": ["The holes are so heavy that they may hop rather than move in bands, which the calculation assumes.", "The bands are r²SCAN's, corrected by a fit to HSE06's own levels at 40 k-points. Near the edges the fit misses a point that is left out of it by about 1 meV, on average.", "The bands have a gap of 4.13 eV, against a gap of 2.68 eV in r²SCAN with spin–orbit coupling.", "Within 0.3 eV of their top, the valence bands have maxima at the zone-boundary point k = (0, 1, 0) (one valley). Here k is in the reciprocal axes of the conventional cell. Valleys with a barrier of under 15 meV between them count as one."]}, "run_times": {"this_property": ["r²SCAN+SOC single point with band energies, 3 runs (13 atoms, 45 k-points): from 14 s (bands at 10 k-points) to 20 s (bands at 55 k-points) on 16 vCPUs (AMD EPYC), summing to 51 s.", "Gaussian-process model of a hybrid's correction to the bands, 3 runs: 1 to 2 s each on 4 vCPUs (Intel Xeon), summing to 4 s.", "HSE06+SOC single point with band energies, 2 runs (13 atoms, 3×3×3 k-mesh, light settings): 97 s (bands at 12 k-points) and 2.1 min (bands at 18 k-points) on 16 vCPUs (AMD EPYC).", "BoltzTraP2, band interpolation and Boltzmann transport (13 atoms, 14 bands, 55 irreducible k-points): 5 s on 4 vCPUs (Intel Xeon).", "BoltzTraP2, band interpolation and search for valleys (13 atoms, 14 bands, 55 irreducible k-points): 2 s on 4 vCPUs (Intel Xeon).", "Together these used 74 vCPU-minutes."]}}